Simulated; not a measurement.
{"formula": "Y8Si3PTe3", "space_group": "R-3m", "property": "plasma frequency and Fermi velocity", "method": {"name": "r²SCAN+rVV10", "program": "The DFT code and BoltzTraP2 26.3.1", "known_error": "In our tests on 28 metals, its plasma frequencies missed the measured ones by 13% in the median and were mostly too high, most of all in the magnets Fe and FeSn, at 1.7 and 2.6 times the measured."}, "notes": ["BoltzTraP2 interpolated the bands from 65 irreducible k-points. The sums over the Fermi surface are at 300 K, without spin–orbit coupling. The plasma frequency is Drude's, unscreened. All electrons are taken to have one mean free path λ, which isn't calculated. Correlations that make electrons heavier are left out."], "values": {"plasma_frequency_eV": 2.2, "rms_fermi_velocity_1e5_m_per_s": 4.02, "resistivity_times_mean_free_path_1e-16_ohm_m2": 44.5, "lowest_plasma_frequency_eV": 1.87, "highest_plasma_frequency_eV": 2.35, "resistivity_times_mean_free_path_along_best_axis_1e-16_ohm_m2": 39.2, "resistivity_times_mean_free_path_along_worst_axis_1e-16_ohm_m2": 60.8}, "structure": {"cell": {"a": 8.336, "c": 20.939}, "sites": [["Y", "6c", 0, 0, 0.2398], ["Y", "18h", 0.1676, 0.8324, 0.5731], ["Si", "9d", 0.5, 0, 0.5], ["P", "3b", 0, 0, 0.5], ["Te", "9e", 0.5, 0, 0]], "relaxed_in": "r²SCAN+rVV10", "starting_structure": "a calculated one from the Alexandria database"}, "ground_state": {"method": "r²SCAN+rVV10", "program": "dft", "energy_above_hull_meV_per_atom": 93, "magnetic_order": "none"}, "notes_on_the_results": {"notes": ["The plasma frequency is 2.35 eV in the ab plane and 1.87 along c, with a root mean square of 2.20. On their own k-mesh, these sums have 0.32 states per eV and atom at the Fermi level.", "The resistivity times λ is 39.2 × 10⁻¹⁶ Ω m² in the ab plane and 60.8 along c, with a harmonic mean of 44.5."]}, "run_times": {"this_property": ["r²SCAN+rVV10 single point with band energies, 3 runs (15 atoms, 5×5×5 k-mesh): from 16 s (bands at 32 k-points) to 38 s (bands at 320 k-points) on 16 vCPUs (Intel Xeon), summing to 81 s.", "BoltzTraP2, band interpolation and Boltzmann transport, 2 runs (15 atoms, 4 bands): 2 s (32 irreducible k-points) and 2 s (65 irreducible k-points) on 4 vCPUs (Intel Xeon).", "Together these used 22 vCPU-minutes."]}}